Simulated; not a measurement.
{"material": "amorphous SiO₂/largely crystalline HfO₂ with an oxide layer of 75% Sc and 25% Ta", "family": "dipole layers between amorphous silica and largely crystalline hafnia", "design": {"dopant": "Ta", "codopant": "Sc", "share": 75}, "added_cations_1e14_per_cm2": {"Sc": 5.44, "Ta": 1.81}, "method": "Learned potentials made this structure. NEP89 quenched the two films, and PET-MAD relaxed them, and then, with every mass set to 25 u, melted the middle of the stack at 5000 K, held it at 3200 K for 4.5 ps, cooled it to 1400 K in 9 ps and then to 100 K, and relaxed it. r²SCAN at 500 eV (PAW, Γ point, dipole correction) then relaxed it for up to 12 steps, towards 0.12 eV/Å. Atoms tagged 0 stayed where the potentials put them, and those tagged 2 moved as one body. The undoped stacks' and crystalline oxides' values were calculated beforehand in the DFT code, with the same PAW files. A threshold shift is the vacuum step of a blank, which is the same stack with a layer of HfO₂, less this stack's.", "check_against_measurements": "This method missed its check: for six elements, differences between mean shifts were 0.32 V off, where 0.25 was allowed and predicting no change gives 0.44. That supports a large change's direction, and not its size. The other quantities are unchecked. Measured with Sc alone, in other stacks: −0.05 V for a whole film of its oxide, with fixed charge taken out (Adachi et al., ECS Transactions 11(4), 157, 2007).", "limits": "There is no silicon channel, gate metal or fixed charge, and the layer was put at the interface by hand. The potentials have no explicit long-range electrostatics. PET-MAD's energies favour large dipoles more than r²SCAN's do, so it probably exaggerates differences between layers. The slab's free faces can set its gap. The melt's height is fixed by an assumed volume for each oxide, which the added thickness mostly repeats.", "note": "This is one small glass. Its step scatters from glass to glass by 0.6 to 1.2 V, depending on the layer, so only the mean of many is a prediction. A state's shares are as the DFT code divides it among the atoms, and another division would give other shares.", "zero_of_the_shifts": "The blank only adds HfO₂ to HfO₂, which should shift nothing, yet its vacuum step lies 0.26 ± 0.05 V from that of the stack with no layer, for an unknown cause. So the zero of these shifts is unsure by about that much, and those from the blank were mostly more negative than the measured ones. This layer's mean shift is negative from the blank and positive from the stack with no layer, so the calculation doesn't show which way it moves a threshold.", "threshold_shift_of_all_cells_V": {"mean": -0.131, "standard_error": 0.081, "cells": 126, "mean_from_the_stack_with_no_layer": 0.129}, "r2SCAN": {"vacuum_step_hafnia_less_silica_eV": -2.004, "slab_gap_eV": 3.55, "highest_filled_state_shares": {"O": 0.94, "Si": 0.0, "Hf": 0.02, "Sc": 0.03, "Ta": 0.0}, "lowest_empty_state_shares": {"O": 0.36, "Si": 0.0, "Hf": 0.15, "Sc": 0.02, "Ta": 0.47}, "threshold_shift_V": 0.416, "largest_force_left_eV_per_angstrom": 0.082, "dopants": {"Sc": {"effective_coordination_number": 4.85, "oxygen_bond_angstrom": 2.077, "share_of_its_oxygens_on_Si": 0.18, "share_of_its_oxygens_on_Hf": 0.79}, "Ta": {"effective_coordination_number": 5.54, "oxygen_bond_angstrom": 1.974, "share_of_its_oxygens_on_Si": 0.25, "share_of_its_oxygens_on_Hf": 0.58}}, "Si_O_Si_bridges": 45, "oxygens_on_one_Si": 6, "O_O_bonds": 0}, "structure_from_the_learned_potentials": {"cell_angstrom": [10.5, 10.5, 29.0], "elements": "O Si O O Si O O O O O O O Si Si O O Si Si O O Si O O O O O O Si Si O Si Si O Si Si Si O Si O O O Si Si O O O O O Si Si O O Si Si O O O O O O Si O O O O Si O O O O Si O O O O Hf O O Hf O O O O O O O Hf O O O O O O Hf O O O O Hf O O O Hf Hf O O Hf Hf O O O O O O O O Hf O Hf O Hf Hf O Hf O Hf O Hf O Hf Hf O Hf O O Hf O Hf Hf O O Hf O Hf O O O O O Sc Sc O Ta Sc Ta Sc O Sc O O O O Sc O O O", "tags": "1110101000100111000001001001111110110001010111110001001000010100101100101222221122111122212121221122121111222111111212221222212121112121222112111111111111111111111111", "positions_angstrom": [[4.321, 3.357, 10.293], [2.102, 8.175, 11.932], [10.367, 1.708, 10.339], [10.174, 3.996, 5.233], [4.92, 2.259, 11.29], [6.128, 1.006, 5.71], [5.825, 1.418, 10.277], [4.032, 7.667, 8.334], [0.287, 7.834, 7.548], [8.171, 8.088, 7.898], [3.964, 1.074, 11.876], [9.475, 1.37, 5.624], [5.433, 10.312, 6.605], [3.071, 3.953, 9.478], [9.833, 8.654, 9.89], [9.144, 0.041, 11.721], [9.619, 8.668, 8.298], [2.504, 10.096, 6.866], [2.319, 4.42, 5.611], [2.261, 8.677, 6.064], [0.765, 8.012, 6.004], [6.828, 6.913, 9.978], [1.303, 0.606, 6.494], [10.314, 9.224, 5.393], [8.402, 8.261, 12.055], [5.412, 8.695, 6.287], [7.575, 3.194, 5.534], [3.257, 5.466, 11.897], [4.427, 10.021, 11.773], [2.522, 5.131, 10.457], [7.014, 8.695, 12.76], [8.892, 1.393, 10.867], [10.201, 4.249, 9.84], [4.936, 7.294, 7.03], [6.276, 6.237, 11.355], [0.652, 3.094, 10.499], [6.409, 2.52, 7.837], [6.594, 1.3, 8.898], [6.242, 6.45, 7.477], [1.901, 2.854, 9.481], [8.523, 5.543, 8.456], [9.685, 9.052, 11.45], [10.264, 0.127, 6.278], [8.09, 1.143, 9.476], [0.944, 3.393, 12.03], [3.266, 9.16, 12.535], [6.144, 7.318, 12.615], [5.979, 9.865, 12.319], [9.132, 2.937, 5.941], [0.816, 5.0, 5.865], [6.099, 10.469, 8.088], [2.278, 8.059, 10.324], [6.217, 2.586, 6.212], [9.75, 4.507, 8.33], [2.383, 6.706, 12.54], [9.269, 3.171, 7.545], [0.504, 5.069, 7.463], [4.152, 6.164, 6.153], [0.719, 6.55, 5.3], [4.466, 9.448, 10.252], [3.755, 4.588, 6.384], [3.412, 4.426, 13.115], [2.544, 9.824, 8.458], [3.454, 4.271, 7.948], [0.579, 8.695, 12.203], [7.463, 6.754, 8.47], [7.316, 5.098, 11.799], [8.268, 2.473, 11.904], [3.888, 0.28, 6.464], [4.923, 3.544, 5.885], [3.346, 8.731, 9.333], [9.679, 10.195, 7.74], [3.632, 2.013, 17.986], [2.757, 2.415, 21.747], [0.031, 2.407, 21.942], [4.161, 7.656, 22.237], [2.789, 0.658, 23.698], [8.04, 0.659, 23.699], [10.347, 7.676, 18.175], [6.316, 5.747, 18.093], [0.025, 5.903, 21.946], [8.035, 4.158, 23.713], [1.3, 7.67, 19.841], [9.137, 4.016, 20.069], [1.646, 4.341, 15.503], [6.612, 4.126, 19.913], [9.408, 4.154, 22.238], [2.785, 4.155, 23.708], [0.35, 0.652, 23.757], [3.787, 6.009, 18.145], [2.748, 5.901, 21.75], [9.202, 5.845, 18.242], [7.998, 5.901, 21.752], [7.732, 5.911, 19.589], [8.007, 2.417, 21.752], [0.031, 9.402, 21.938], [4.01, 6.986, 15.422], [0.966, 1.894, 14.997], [1.498, 2.406, 23.33], [8.037, 7.654, 23.703], [6.479, 7.879, 16.637], [5.596, 7.661, 23.767], [8.115, 9.022, 16.159], [7.506, 1.75, 16.381], [1.364, 4.241, 19.698], [9.097, 0.717, 20.077], [4.161, 4.158, 22.237], [6.749, 2.409, 23.334], [5.277, 9.406, 21.946], [4.115, 9.501, 18.159], [6.52, 0.551, 19.621], [4.078, 4.179, 16.46], [9.125, 7.699, 20.056], [3.888, 4.066, 19.994], [6.618, 7.8, 19.586], [0.346, 7.655, 23.762], [5.104, 4.23, 18.374], [5.601, 0.658, 23.76], [9.413, 7.652, 22.234], [5.594, 4.158, 23.766], [2.383, 2.504, 16.148], [4.166, 0.659, 22.234], [2.785, 7.654, 23.705], [6.745, 5.907, 23.338], [5.282, 2.41, 21.945], [7.721, 2.452, 19.655], [5.274, 5.909, 21.951], [2.489, 9.376, 19.607], [2.755, 9.405, 21.749], [2.427, 6.042, 19.668], [7.809, 9.393, 19.758], [6.275, 0.194, 16.932], [1.497, 9.402, 23.33], [1.371, 0.664, 19.887], [8.007, 9.405, 21.75], [2.39, 2.398, 19.646], [0.343, 4.153, 23.764], [9.418, 0.654, 22.232], [6.747, 9.406, 23.332], [3.93, 0.695, 20.093], [8.885, 9.47, 18.112], [1.493, 5.902, 23.334], [3.837, 7.678, 20.083], [2.811, 5.765, 16.318], [1.055, 9.43, 18.069], [6.89, 2.656, 14.779], [6.294, 5.061, 14.29], [8.833, 2.444, 17.902], [8.74, 0.395, 15.806], [5.894, 6.929, 14.85], [0.568, 3.461, 13.92], [7.211, 8.693, 14.352], [7.546, 3.77, 13.186], [4.76, 3.504, 14.316], [5.032, 0.678, 18.347], [10.425, 0.614, 18.423], [6.194, 2.497, 17.994], [5.214, 7.559, 18.176], [9.158, 4.076, 14.011], [1.297, 6.175, 17.72], [9.658, 7.856, 16.299], [4.723, 5.869, 11.28], [10.306, 4.132, 18.412], [3.844, 1.949, 15.04], [1.056, 2.38, 17.946], [5.685, 2.942, 12.525]]}, "structure_after_r2SCAN": {"cell_angstrom": [10.5, 10.5, 29.0], "elements": "O Si O O Si O O O O O O O Si Si O O Si Si O O Si O O O O O O Si Si O Si Si O Si Si Si O Si O O O Si Si O O O O O Si Si O O Si Si O O O O O O Si O O O O Si O O O O Si O O O O Hf O O Hf O O O O O O O Hf O O O O O O Hf O O O O Hf O O O Hf Hf O O Hf Hf O O O O O O O O Hf O Hf O Hf Hf O Hf O Hf O Hf O Hf Hf O Hf O O Hf O Hf Hf O O Hf O Hf O O O O O Sc Sc O Ta Sc Ta Sc O Sc O O O O Sc O O O", "tags": "1110101000100111000001001001111110110001010111110001001000010100101100101222221122111122212121221122121111222111111212221222212121112121222112111111111111111111111111", "positions_angstrom": [[4.255, 3.284, 10.27], [2.049, 8.126, 11.91], [10.385, 1.626, 10.393], [10.174, 3.996, 5.233], [4.872, 2.193, 11.251], [6.128, 1.006, 5.71], [5.813, 1.369, 10.271], [4.032, 7.667, 8.334], [0.287, 7.834, 7.548], [8.171, 8.088, 7.898], [3.913, 1.023, 11.848], [9.475, 1.37, 5.624], [5.433, 10.312, 6.605], [3.027, 3.913, 9.448], [9.84, 8.631, 9.884], [9.084, -0.038, 11.723], [9.619, 8.668, 8.298], [2.504, 10.096, 6.866], [2.319, 4.42, 5.611], [2.261, 8.677, 6.064], [0.765, 8.012, 6.004], [6.812, 6.892, 9.969], [1.303, 0.606, 6.494], [10.314, 9.224, 5.393], [8.337, 8.171, 11.976], [5.412, 8.695, 6.287], [7.575, 3.194, 5.534], [3.239, 5.422, 11.873], [4.364, 9.969, 11.769], [2.478, 5.073, 10.454], [6.958, 8.613, 12.69], [8.891, 1.326, 10.869], [10.163, 4.188, 9.842], [4.936, 7.294, 7.03], [6.235, 6.163, 11.299], [0.636, 3.038, 10.468], [6.409, 2.52, 7.837], [6.594, 1.3, 8.898], [6.242, 6.45, 7.477], [1.852, 2.82, 9.41], [8.523, 5.543, 8.456], [9.64, 8.979, 11.437], [10.264, 0.127, 6.278], [8.091, 1.143, 9.473], [0.985, 3.369, 11.985], [3.19, 9.126, 12.528], [6.094, 7.226, 12.575], [5.911, 9.79, 12.322], [9.132, 2.937, 5.941], [0.816, 5.0, 5.865], [6.099, 10.469, 8.088], [2.233, 8.029, 10.304], [6.217, 2.586, 6.212], [9.75, 4.507, 8.33], [2.37, 6.664, 12.52], [9.269, 3.171, 7.545], [0.504, 5.069, 7.463], [4.152, 6.164, 6.153], [0.719, 6.55, 5.3], [4.432, 9.395, 10.26], [3.755, 4.588, 6.384], [3.447, 4.447, 13.139], [2.544, 9.824, 8.458], [3.454, 4.271, 7.948], [0.519, 8.605, 12.216], [7.463, 6.754, 8.47], [7.262, 5.012, 11.746], [8.278, 2.401, 11.915], [3.888, 0.28, 6.464], [4.923, 3.544, 5.885], [3.314, 8.707, 9.323], [9.679, 10.195, 7.74], [3.521, 1.721, 17.805], [2.614, 2.149, 21.593], [-0.112, 2.14, 21.788], [4.018, 7.39, 22.083], [2.646, 0.392, 23.544], [7.898, 0.392, 23.545], [10.276, 7.412, 18.035], [6.231, 5.469, 17.892], [-0.118, 5.637, 21.792], [7.892, 3.891, 23.559], [1.165, 7.417, 19.711], [9.02, 3.752, 19.93], [1.571, 4.116, 15.397], [6.503, 3.896, 19.769], [9.265, 3.887, 22.084], [2.642, 3.889, 23.554], [0.207, 0.385, 23.603], [3.699, 5.693, 18.056], [2.605, 5.634, 21.596], [9.125, 5.595, 18.092], [7.855, 5.635, 21.598], [7.62, 5.682, 19.413], [7.864, 2.151, 21.598], [-0.112, 9.135, 21.784], [4.138, 6.854, 15.671], [0.834, 1.707, 14.82], [1.356, 2.14, 23.176], [7.894, 7.388, 23.549], [6.604, 7.648, 16.532], [5.453, 7.395, 23.613], [8.189, 8.826, 16.018], [7.415, 1.526, 16.27], [1.256, 3.981, 19.526], [8.968, 0.464, 19.922], [4.018, 3.891, 22.083], [6.606, 2.143, 23.18], [5.134, 9.14, 21.792], [4.04, 9.224, 17.993], [6.406, 0.262, 19.456], [4.018, 3.944, 16.325], [8.988, 7.42, 19.922], [3.78, 3.753, 19.862], [6.486, 7.54, 19.366], [0.203, 7.388, 23.608], [5.009, 3.973, 18.256], [5.458, 0.391, 23.606], [9.27, 7.386, 22.08], [5.451, 3.891, 23.612], [2.26, 2.251, 15.973], [4.024, 0.393, 22.08], [2.642, 7.388, 23.551], [6.602, 5.64, 23.184], [5.139, 2.144, 21.791], [7.6, 2.201, 19.518], [5.131, 5.643, 21.797], [2.402, 9.111, 19.45], [2.612, 9.138, 21.595], [2.303, 5.793, 19.53], [7.681, 9.107, 19.606], [6.177, -0.036, 16.748], [1.354, 9.135, 23.176], [1.256, 0.399, 19.744], [7.864, 9.138, 21.596], [2.284, 2.123, 19.48], [0.2, 3.887, 23.61], [9.275, 0.387, 22.078], [6.604, 9.14, 23.178], [3.816, 0.432, 19.931], [8.833, 9.172, 18.003], [1.35, 5.635, 23.18], [3.697, 7.419, 19.936], [2.776, 5.539, 16.208], [0.998, 9.177, 17.921], [6.848, 2.501, 14.696], [6.262, 4.938, 14.254], [8.713, 2.244, 17.776], [8.768, 0.234, 15.81], [5.919, 6.803, 14.777], [0.44, 3.332, 13.827], [7.197, 8.599, 14.271], [7.497, 3.698, 13.147], [4.722, 3.341, 14.276], [4.932, 0.405, 18.175], [10.326, 0.338, 18.276], [6.088, 2.233, 17.878], [5.119, 7.276, 17.853], [9.085, 4.061, 13.998], [1.256, 5.972, 17.561], [9.703, 7.639, 16.125], [4.683, 5.815, 11.194], [10.181, 3.845, 18.271], [3.746, 1.767, 14.862], [0.945, 2.104, 17.791], [5.646, 2.876, 12.476]]}, "run_times": ["melt and quench of 2 cells with the learned potential PET-MAD, 64 runs (166 atoms): 2,144 to 5,477 s each on 4 vCPUs (AMD EPYC, Intel Xeon).", "r²SCAN relaxation, 127 runs (166 atoms): 121 to 1,001 s each on 16 vCPUs (AMD EPYC, Intel Xeon).", "HSE06 single point, 4 runs (166 atoms): 422 to 528 s each on 16 vCPUs (AMD EPYC)."]}